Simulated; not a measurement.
{"material": "amorphous MgZrO₃ on Ge", "family": "amorphous insulators on silicon, germanium and other cubic channels", "design": {"channel": "Ge", "host": "Mg", "guest": "Zr", "share": 0.5, "nitrogen": 0}, "what": "one periodic stack of amorphous MgZrO₃ and Ge(001), with two interfaces", "formula": "Mg27Zr27Ge88O97", "method": "A stack is periodic, with two abrupt interfaces on Ge(001), and has no native oxide, interlayer, hydrogen or fixed charge. The insulator has just enough extra anions to take the electrons of the faces' cut bonds. The insulator was melted and quenched between the faces by the learned potential PET-MAD, with every mass set to 25 u, under restraints that keep the channel whole, its back bonds free of anions, the anions apart and the film unpolarised. Then r²SCAN relaxed it for up to about eight steps at one k-point, with the channel's inner planes held, and lined up the two sides by the potentials at their atoms. The insulator's edges are medians over 6 cells of the glass alone, which PET-MAD quenched and r²SCAN relaxed. They are from PBE0 with 1/ε∞ of exact exchange, in one snapshot of PET-MAD's zero-point and 300 K vibrations. The channel's edges are HSE06's at r²SCAN's lattice, with the valence edge raised as spin–orbit coupling raises r²SCAN's. The code is our DFT code, but for the channel's lattice and spin–orbit shift and the glass's ε∞, which are VASP's.", "check_against_measurements": {"summary": "This method failed its check, against internal photoemission from one group on 12 channels and photoemission from seven groups on silicon. Between channels, a change in the insulator's conduction edge over the channel's valence edge was 0.68 eV off (root mean square), where 0.5 was allowed and predicting no change gives 0.70. A change of insulator was 0.69 eV off for electrons, against 0.64, and 0.87 for holes, against 0.92. Without silica, both were about twice as far off as predicting no change. Against internal photoemission, the conduction edges of insulators other than silica lay 0.5 eV too low on silicon, on average, and 0.5 eV too high on germanium. Barriers for holes were 0.7 eV too high on average, and Al₂O₃'s and HfO₂'s on silicon 0.9 to 2.3 eV too high. Nine of the alloy channels weren't compared, SiGe among them. The channel's gap, which the barrier for electrons subtracts, is unchecked, as are the density, the permittivity and the bonds.", "properties": {}}, "caveats": ["The potential feels no long-range field, and it sets where the ions near the interface end up, and so the interface's dipole. Melting eight pairs again in r²SCAN moved their mean barriers by up to 0.7 eV, and the standard errors leave that out.", "A stack has a gap if r²SCAN gives it over 0.3 eV at its one k-point. The others are averaged in, and the mean is unsound if they are the majority.", "By our own rule, a cell is partly crystallised if its cations' strongest Bragg peak is over half a perfect crystal's. Glassy ones have 0.15 to 0.4 of it, and some lie between.", "The hybrid's gaps of these glasses can miss those of real films by about 2 eV either way. Silica's is 9.9 eV against a measured 8.9 (Afanas'ev and Stesmans, 2000)."], "this_stack": {"electron_barrier_ev": 2.099, "hole_barrier_ev": 3.247, "r2scan_gap_at_one_k_point_ev": 0.878}, "mean_of_all_stacks": {"electron_barrier_ev": 2.514, "hole_barrier_ev": 2.831, "percent_with_a_gap": 100.0}, "partly_crystallised": false, "strongest_bragg_peak_of_the_cations": 0.228, "mean_atom_of_the_channel_faces": {"bonds_to_insulator_anions": 2.062, "bonds_to_insulator_cations": 0.188, "bonds_along_the_face": 0.0, "share_with_under_four_bonds": 0.062}, "largest_force_left_ev_angstrom": 0.104, "quench_ps": 13.8, "structure_from_learned_potential": {"lattice_angstrom": [[11.361, 0.0, 0.0], [0.0, 11.361, 0.0], [0.0, 0.0, 31.888]], "sites_fractional": [["Ge", 0.0381, 0.0304, 0.4433], ["Ge", 0.2465, 0.2361, 0.4459], ["Ge", 0.9914, 0.4742, 0.4471], ["Ge", 0.2796, 0.7819, 0.4448], ["Ge", 0.4945, 0.9905, 0.4423], ["Ge", 0.7887, 0.2664, 0.4419], ["Ge", 0.5204, 0.5231, 0.4521], ["Ge", 0.7431, 0.7298, 0.4529], ["Ge", 0.1329, 0.373, 0.4015], ["Ge", 0.3788, 0.1273, 0.3994], ["Ge", 0.136, 0.8823, 0.4], ["Ge", 0.3852, 0.6303, 0.4037], ["Ge", 0.6302, 0.3786, 0.4057], ["Ge", 0.8922, 0.129, 0.3976], ["Ge", 0.6379, 0.8707, 0.4038], ["Ge", 0.8799, 0.6222, 0.4052], ["Ge", 0.0091, 0.2568, 0.3544], ["Ge", 0.2553, 0.0043, 0.3547], ["Ge", 0.0021, 0.7518, 0.3593], ["Ge", 0.255, 0.5049, 0.3589], ["Ge", 0.5056, 0.256, 0.3583], ["Ge", 0.7553, 0.0018, 0.3581], ["Ge", 0.5067, 0.7537, 0.3574], ["Ge", 0.7519, 0.5028, 0.3584], ["Ge", 0.125, 0.125, 0.3117], ["Ge", 0.375, 0.375, 0.3117], ["Ge", 0.125, 0.625, 0.3117], ["Ge", 0.375, 0.875, 0.3117], ["Ge", 0.625, 0.125, 0.3117], ["Ge", 0.875, 0.375, 0.3117], ["Ge", 0.625, 0.625, 0.3117], ["Ge", 0.875, 0.875, 0.3117], ["Ge", 0.0, 0.0, 0.2672], ["Ge", 0.25, 0.25, 0.2672], ["Ge", 0.0, 0.5, 0.2672], ["Ge", 0.25, 0.75, 0.2672], ["Ge", 0.5, 0.0, 0.2672], ["Ge", 0.75, 0.25, 0.2672], ["Ge", 0.5, 0.5, 0.2672], ["Ge", 0.75, 0.75, 0.2672], ["Ge", 0.125, 0.375, 0.2227], ["Ge", 0.375, 0.125, 0.2227], ["Ge", 0.125, 0.875, 0.2227], ["Ge", 0.375, 0.625, 0.2227], ["Ge", 0.625, 0.375, 0.2227], ["Ge", 0.875, 0.125, 0.2227], ["Ge", 0.625, 0.875, 0.2227], ["Ge", 0.875, 0.625, 0.2227], ["Ge", 0.0, 0.25, 0.1781], ["Ge", 0.25, 0.0, 0.1781], ["Ge", 0.0, 0.75, 0.1781], ["Ge", 0.25, 0.5, 0.1781], ["Ge", 0.5, 0.25, 0.1781], ["Ge", 0.75, 0.0, 0.1781], ["Ge", 0.5, 0.75, 0.1781], ["Ge", 0.75, 0.5, 0.1781], ["Ge", 0.125, 0.125, 0.1336], ["Ge", 0.375, 0.375, 0.1336], ["Ge", 0.125, 0.625, 0.1336], ["Ge", 0.375, 0.875, 0.1336], ["Ge", 0.625, 0.125, 0.1336], ["Ge", 0.875, 0.375, 0.1336], ["Ge", 0.625, 0.625, 0.1336], ["Ge", 0.875, 0.875, 0.1336], ["Ge", 0.0014, 0.0005, 0.0842], ["Ge", 0.2436, 0.2515, 0.0883], ["Ge", 0.998, 0.5033, 0.0921], ["Ge", 0.254, 0.7499, 0.0867], ["Ge", 0.4971, 0.0041, 0.0899], ["Ge", 0.7517, 0.2455, 0.089], ["Ge", 0.4911, 0.5102, 0.088], ["Ge", 0.744, 0.7618, 0.0864], ["Ge", 0.1109, 0.3789, 0.0458], ["Ge", 0.3615, 0.1152, 0.0458], ["Ge", 0.1378, 0.8748, 0.0394], ["Ge", 0.381, 0.6389, 0.0358], ["Ge", 0.6189, 0.3754, 0.0505], ["Ge", 0.8721, 0.1317, 0.0381], ["Ge", 0.621, 0.8993, 0.0397], ["Ge", 0.8903, 0.6399, 0.049], ["Ge", 0.9477, 0.309, 0.9957], ["Ge", 0.247, 0.0089, 0.9861], ["Ge", 0.0412, 0.7094, 0.997], ["Ge", 0.24, 0.4977, 0.0026], ["Ge", 0.496, 0.2441, 0.0085], ["Ge", 0.7542, 0.008, 0.9876], ["Ge", 0.4775, 0.8158, 0.9864], ["Ge", 0.7505, 0.5126, 0.0164], ["O", 0.1711, 0.0112, 0.7156], ["O", 0.627, 0.6329, 0.4738], ["O", 0.8868, 0.6999, 0.8052], ["O", 0.5412, 0.4773, 0.9134], ["O", 0.8202, 0.6344, 0.7261], ["O", 0.2098, 0.2597, 0.7083], ["O", 0.082, 0.4603, 0.862], ["O", 0.9275, 0.0604, 0.9416], ["O", 0.313, 0.4791, 0.8079], ["O", 0.1082, 0.2903, 0.6253], ["Zr", 0.1205, 0.1572, 0.6703], ["Mg", 0.3372, 0.2589, 0.9296], ["O", 0.5428, 0.0397, 0.5718], ["O", 0.1115, 0.9454, 0.7965], ["Zr", 0.2568, 0.887, 0.7588], ["Zr", 0.4582, 0.9624, 0.897], ["O", 0.8059, 0.7752, 0.4998], ["O", 0.1411, 0.1309, 0.4652], ["Mg", 0.9902, 0.1896, 0.8202], ["Mg", 0.4463, 0.9275, 0.5271], ["Mg", 0.2045, 0.354, 0.8362], ["O", 0.4921, 0.2492, 0.956], ["O", 0.6142, 0.6095, 0.6728], ["O", 0.7583, 0.7466, 0.6064], ["O", 0.7623, 0.9699, 0.5523], ["O", 0.3041, 0.6097, 0.8884], ["O", 0.9285, 0.8645, 0.7124], ["O", 0.8617, 0.4686, 0.5928], ["Zr", 0.8024, 0.8014, 0.7515], ["O", 0.5874, 0.5141, 0.5836], ["O", 0.2693, 0.6842, 0.5727], ["Mg", 0.5072, 0.749, 0.6851], ["Zr", 0.6086, 0.9973, 0.6863], ["O", 0.945, 0.16, 0.7572], ["Zr", 0.9136, 0.8848, 0.5361], ["Mg", 0.2341, 0.7463, 0.8635], ["O", 0.8088, 0.877, 0.9648], ["O", 0.1313, 0.9604, 0.9516], ["O", 0.9854, 0.9623, 0.4889], ["Zr", 0.5131, 0.5001, 0.6434], ["O", 0.2696, 0.4114, 0.9592], ["O", 0.1058, 0.6789, 0.8253], ["O", 0.7561, 0.1703, 0.4828], ["O", 0.1727, 0.2015, 0.8094], ["O", 0.3884, 0.8843, 0.4673], ["O", 0.8223, 0.4096, 0.9791], ["Mg", 0.2381, 0.357, 0.5928], ["Zr", 0.4429, 0.4285, 0.7649], ["O", 0.7567, 0.6313, 0.8973], ["O", 0.6693, 0.8261, 0.7059], ["Mg", 0.263, 0.1735, 0.7588], ["O", 0.7515, 0.3418, 0.8881], ["O", 0.7667, 0.52, 0.8138], ["Zr", 0.8424, 0.2428, 0.7177], ["O", 0.5322, 0.6544, 0.8454], ["Zr", 0.4275, 0.5, 0.8664], ["O", 0.867, 0.8709, 0.8719], ["O", 0.5418, 0.5972, 0.7584], ["O", 0.3227, 0.7481, 0.7946], ["O", 0.9209, 0.3851, 0.6859], ["Zr", 0.6728, 0.1275, 0.5343], ["Mg", 0.2781, 0.9232, 0.6725], ["O", 0.4236, 0.2452, 0.7679], ["O", 0.2314, 0.055, 0.6342], ["O", 0.5132, 0.8814, 0.6392], ["Zr", 0.7083, 0.3681, 0.5861], ["O", 0.9916, 0.969, 0.5861], ["O", 0.5278, 0.7872, 0.5547], ["O", 0.3326, 0.0271, 0.7919], ["O", 0.6284, 0.3515, 0.6398], ["O", 0.3093, 0.5281, 0.7316], ["O", 0.7281, 0.9862, 0.6389], ["O", 0.5636, 0.0076, 0.7492], ["O", 0.3303, 0.4551, 0.6315], ["Zr", 0.9929, 0.8308, 0.8269], ["O", 0.1497, 0.7474, 0.7345], ["Zr", 0.5086, 0.7345, 0.7946], ["Mg", 0.706, 0.5307, 0.7525], ["Mg", 0.9642, 0.5406, 0.7117], ["O", 0.8798, 0.3758, 0.4659], ["O", 0.1299, 0.5068, 0.586], ["Mg", 0.5607, 0.2565, 0.6855], ["O", 0.1062, 0.8734, 0.8753], ["O", 0.6839, 0.6002, 0.9768], ["O", 0.8432, 0.1247, 0.8558], ["Mg", 0.7305, 0.6751, 0.8395], ["Zr", 0.2348, 0.6176, 0.6307], ["O", 0.7366, 0.3609, 0.75], ["Zr", 0.9753, 0.8976, 0.9236], ["O", 0.8742, 0.9334, 0.7895], ["Zr", 0.9636, 0.5203, 0.8207], ["O", 0.2077, 0.7304, 0.4894], ["O", 0.3389, 0.8837, 0.8665], ["O", 0.9777, 0.2777, 0.9425], ["O", 0.1789, 0.8021, 0.6429], ["Zr", 0.8275, 0.1836, 0.9117], ["O", 0.4679, 0.4973, 0.5034], ["O", 0.0489, 0.5151, 0.7653], ["O", 0.0591, 0.5204, 0.4936], ["O", 0.353, 0.1045, 0.887], ["O", 0.9996, 0.7274, 0.5556], ["Zr", 0.2131, 0.0405, 0.8495], ["Mg", 0.0853, 0.1366, 0.9365], ["Mg", 0.996, 0.9965, 0.7467], ["O", 0.541, 0.0408, 0.4919], ["O", 0.1349, 0.5934, 0.9766], ["Zr", 0.1337, 0.6322, 0.5335], ["Mg", 0.1578, 0.9273, 0.5955], ["Mg", 0.44, 0.3329, 0.5259], ["O", 0.5464, 0.4126, 0.8182], ["O", 0.3184, 0.2974, 0.4872], ["Mg", 0.1924, 0.4923, 0.9104], ["O", 0.4025, 0.6668, 0.6432], ["O", 0.3153, 0.3657, 0.8818], ["Mg", 0.2741, 0.41, 0.6896], ["Mg", 0.8659, 0.0731, 0.6162], ["O", 0.6966, 0.1552, 0.6992], ["O", 0.3834, 0.8557, 0.7151], ["O", 0.3796, 0.935, 0.9646], ["O", 0.78, 0.2014, 0.5821], ["O", 0.4683, 0.3946, 0.6994], ["Zr", 0.0035, 0.4364, 0.6327], ["Zr", 0.6517, 0.8798, 0.5947], ["Zr", 0.5137, 0.1011, 0.7953], ["O", 0.4783, 0.1159, 0.6612], ["O", 0.944, 0.6351, 0.6531], ["O", 0.0838, 0.1242, 0.8759], ["O", 0.1281, 0.5167, 0.6719], ["Mg", 0.7549, 0.9835, 0.8345], ["O", 0.2338, 0.1569, 0.9668], ["O", 0.6026, 0.292, 0.5405], ["O", 0.9808, 0.7354, 0.9475], ["Mg", 0.3986, 0.7887, 0.5962], ["O", 0.5547, 0.8226, 0.9369], ["Mg", 0.5578, 0.6217, 0.5356], ["Mg", 0.0437, 0.7722, 0.6823], ["Mg", 0.8874, 0.6444, 0.5937], ["O", 0.6991, 0.1016, 0.9466], ["Zr", 0.7294, 0.3397, 0.8192], ["Zr", 0.3988, 0.0948, 0.604], ["Zr", 0.2034, 0.6102, 0.772], ["Mg", 0.7165, 0.7476, 0.9417], ["O", 0.6638, 0.1808, 0.805], ["O", 0.9459, 0.1392, 0.6691], ["O", 0.3618, 0.2468, 0.5767], ["O", 0.6717, 0.8031, 0.8], ["O", 0.5708, 0.9929, 0.8492], ["O", 0.9112, 0.3462, 0.817], ["Mg", 0.7658, 0.6917, 0.6681], ["O", 0.326, 0.9415, 0.5733], ["Zr", 0.7051, 0.4852, 0.9232]]}, "structure_after_r2scan": {"lattice_angstrom": [[11.361, 0.0, 0.0], [0.0, 11.361, 0.0], [0.0, 0.0, 31.888]], "sites_fractional": [["Ge", 0.0291, 0.022, 0.4428], ["Ge", 0.2351, 0.2296, 0.4469], ["Ge", 0.9807, 0.4643, 0.4446], ["Ge", 0.2691, 0.771, 0.4437], ["Ge", 0.4846, 0.9794, 0.4407], ["Ge", 0.7792, 0.2575, 0.4411], ["Ge", 0.5152, 0.5142, 0.4492], ["Ge", 0.7344, 0.7196, 0.4506], ["Ge", 0.127, 0.3666, 0.4012], ["Ge", 0.3719, 0.1233, 0.4007], ["Ge", 0.1297, 0.8769, 0.3997], ["Ge", 0.3784, 0.6235, 0.4028], ["Ge", 0.625, 0.371, 0.4045], ["Ge", 0.8857, 0.123, 0.3975], ["Ge", 0.6317, 0.8652, 0.4033], ["Ge", 0.8744, 0.6164, 0.4041], ["Ge", 0.0042, 0.2509, 0.354], ["Ge", 0.2509, 0.0005, 0.3547], ["Ge", 0.9978, 0.7475, 0.3582], ["Ge", 0.2495, 0.4991, 0.3578], ["Ge", 0.4997, 0.2499, 0.3575], ["Ge", 0.7506, 0.9972, 0.3572], ["Ge", 0.5016, 0.7486, 0.3567], ["Ge", 0.7477, 0.4978, 0.3574], ["Ge", 0.125, 0.125, 0.3117], ["Ge", 0.375, 0.375, 0.3117], ["Ge", 0.125, 0.625, 0.3117], ["Ge", 0.375, 0.875, 0.3117], ["Ge", 0.625, 0.125, 0.3117], ["Ge", 0.875, 0.375, 0.3117], ["Ge", 0.625, 0.625, 0.3117], ["Ge", 0.875, 0.875, 0.3117], ["Ge", 0.0, 0.0, 0.2672], ["Ge", 0.25, 0.25, 0.2672], ["Ge", 0.0, 0.5, 0.2672], ["Ge", 0.25, 0.75, 0.2672], ["Ge", 0.5, 0.0, 0.2672], ["Ge", 0.75, 0.25, 0.2672], ["Ge", 0.5, 0.5, 0.2672], ["Ge", 0.75, 0.75, 0.2672], ["Ge", 0.125, 0.375, 0.2227], ["Ge", 0.375, 0.125, 0.2227], ["Ge", 0.125, 0.875, 0.2227], ["Ge", 0.375, 0.625, 0.2227], ["Ge", 0.625, 0.375, 0.2227], ["Ge", 0.875, 0.125, 0.2227], ["Ge", 0.625, 0.875, 0.2227], ["Ge", 0.875, 0.625, 0.2227], ["Ge", 0.0, 0.25, 0.1781], ["Ge", 0.25, 0.0, 0.1781], ["Ge", 0.0, 0.75, 0.1781], ["Ge", 0.25, 0.5, 0.1781], ["Ge", 0.5, 0.25, 0.1781], ["Ge", 0.75, 0.0, 0.1781], ["Ge", 0.5, 0.75, 0.1781], ["Ge", 0.75, 0.5, 0.1781], ["Ge", 0.125, 0.125, 0.1336], ["Ge", 0.375, 0.375, 0.1336], ["Ge", 0.125, 0.625, 0.1336], ["Ge", 0.375, 0.875, 0.1336], ["Ge", 0.625, 0.125, 0.1336], ["Ge", 0.875, 0.375, 0.1336], ["Ge", 0.625, 0.625, 0.1336], ["Ge", 0.875, 0.875, 0.1336], ["Ge", 0.0005, 0.001, 0.0853], ["Ge", 0.2454, 0.2499, 0.0885], ["Ge", 0.9978, 0.5028, 0.092], ["Ge", 0.2525, 0.7501, 0.0865], ["Ge", 0.4992, 0.0023, 0.0895], ["Ge", 0.7498, 0.2471, 0.0895], ["Ge", 0.4912, 0.5101, 0.088], ["Ge", 0.7421, 0.7629, 0.0865], ["Ge", 0.1136, 0.3786, 0.0458], ["Ge", 0.3586, 0.1092, 0.0456], ["Ge", 0.1306, 0.8739, 0.0397], ["Ge", 0.3798, 0.6385, 0.0352], ["Ge", 0.6191, 0.3761, 0.0495], ["Ge", 0.8741, 0.1341, 0.0396], ["Ge", 0.6304, 0.9064, 0.038], ["Ge", 0.8853, 0.638, 0.049], ["Ge", 0.9524, 0.3071, 0.9959], ["Ge", 0.2393, 0.0007, 0.987], ["Ge", 0.032, 0.7109, 0.9976], ["Ge", 0.2355, 0.5016, 0.0025], ["Ge", 0.4943, 0.2407, 0.0094], ["Ge", 0.776, 0.0157, 0.9832], ["Ge", 0.4793, 0.8186, 0.9883], ["Ge", 0.7531, 0.508, 0.015], ["O", 0.1542, 0.983, 0.7134], ["O", 0.6193, 0.6227, 0.4718], ["O", 0.8562, 0.6824, 0.806], ["O", 0.5216, 0.4702, 0.9115], ["O", 0.7977, 0.6115, 0.7252], ["O", 0.1904, 0.2331, 0.7079], ["O", 0.0589, 0.4388, 0.8608], ["O", 0.9156, 0.0551, 0.9477], ["O", 0.2898, 0.4542, 0.8067], ["O", 0.0947, 0.2661, 0.6239], ["Zr", 0.1065, 0.1303, 0.6689], ["Mg", 0.3238, 0.2581, 0.9337], ["O", 0.5308, 0.018, 0.5703], ["O", 0.0848, 0.921, 0.7944], ["Zr", 0.2299, 0.8619, 0.7576], ["Zr", 0.4366, 0.94, 0.8959], ["O", 0.7983, 0.7606, 0.4979], ["O", 0.1291, 0.1241, 0.465], ["Mg", 0.9714, 0.1703, 0.819], ["Mg", 0.4351, 0.9088, 0.5253], ["Mg", 0.1841, 0.3322, 0.8362], ["O", 0.4818, 0.253, 0.9572], ["O", 0.5977, 0.5854, 0.6706], ["O", 0.7413, 0.7238, 0.6038], ["O", 0.7502, 0.9499, 0.5509], ["O", 0.2824, 0.5882, 0.8848], ["O", 0.9085, 0.8401, 0.7123], ["O", 0.8462, 0.4483, 0.5918], ["Zr", 0.7786, 0.7781, 0.7506], ["O", 0.569, 0.4908, 0.5821], ["O", 0.2591, 0.6585, 0.5711], ["Mg", 0.4919, 0.7253, 0.6827], ["Zr", 0.5936, 0.9753, 0.6844], ["O", 0.9278, 0.1381, 0.7565], ["Zr", 0.9039, 0.8689, 0.5343], ["Mg", 0.2129, 0.7229, 0.8589], ["O", 0.7988, 0.8738, 0.9617], ["O", 0.1277, 0.9528, 0.9497], ["O", 0.9763, 0.9519, 0.4883], ["Zr", 0.495, 0.4761, 0.6419], ["O", 0.2566, 0.4118, 0.9591], ["O", 0.0758, 0.6555, 0.8235], ["O", 0.7461, 0.1604, 0.4821], ["O", 0.1511, 0.1768, 0.8117], ["O", 0.379, 0.873, 0.4654], ["O", 0.8277, 0.4037, 0.9795], ["Mg", 0.2221, 0.333, 0.5893], ["Zr", 0.4192, 0.4012, 0.7635], ["O", 0.7327, 0.6234, 0.8936], ["O", 0.6509, 0.804, 0.7031], ["Mg", 0.2386, 0.1489, 0.7599], ["O", 0.7382, 0.3369, 0.8884], ["O", 0.7438, 0.4953, 0.8118], ["Zr", 0.8268, 0.2212, 0.7163], ["O", 0.5038, 0.6297, 0.8398], ["Zr", 0.4068, 0.4797, 0.8641], ["O", 0.8531, 0.8711, 0.8726], ["O", 0.5176, 0.5653, 0.7546], ["O", 0.292, 0.7225, 0.7948], ["O", 0.9014, 0.3629, 0.6834], ["Zr", 0.6617, 0.1085, 0.5325], ["Mg", 0.2691, 0.895, 0.6712], ["O", 0.3993, 0.2186, 0.7681], ["O", 0.2208, 0.03, 0.6334], ["O", 0.4947, 0.8595, 0.6377], ["Zr", 0.6934, 0.3469, 0.5855], ["O", 0.9793, 0.9497, 0.5856], ["O", 0.5153, 0.7667, 0.5527], ["O", 0.3086, 0.0004, 0.7915], ["O", 0.6127, 0.3299, 0.6391], ["O", 0.2837, 0.4992, 0.7305], ["O", 0.7138, 0.9626, 0.6371], ["O", 0.5391, 0.989, 0.7463], ["O", 0.3124, 0.4314, 0.6295], ["Zr", 0.9643, 0.8128, 0.8268], ["O", 0.1282, 0.7207, 0.7324], ["Zr", 0.4773, 0.7064, 0.7876], ["Mg", 0.6842, 0.5036, 0.7501], ["Mg", 0.9415, 0.5201, 0.7093], ["O", 0.8693, 0.368, 0.4645], ["O", 0.1116, 0.4873, 0.5841], ["Mg", 0.546, 0.2335, 0.6843], ["O", 0.0893, 0.8508, 0.8729], ["O", 0.6836, 0.5928, 0.975], ["O", 0.8237, 0.127, 0.8564], ["Mg", 0.6927, 0.6485, 0.8354], ["Zr", 0.2182, 0.5942, 0.6289], ["O", 0.7174, 0.3335, 0.7492], ["Zr", 0.9688, 0.8947, 0.922], ["O", 0.8446, 0.9147, 0.7889], ["Zr", 0.9391, 0.5036, 0.8196], ["O", 0.1971, 0.7208, 0.4889], ["O", 0.3178, 0.8603, 0.8656], ["O", 0.9812, 0.2724, 0.9422], ["O", 0.1641, 0.7781, 0.6414], ["Zr", 0.8259, 0.1907, 0.9123], ["O", 0.4644, 0.48, 0.5001], ["O", 0.0216, 0.4936, 0.7637], ["O", 0.0495, 0.5071, 0.4913], ["O", 0.3288, 0.0799, 0.8864], ["O", 0.9883, 0.7109, 0.5544], ["Zr", 0.1925, 0.0137, 0.8503], ["Mg", 0.0793, 0.1258, 0.9372], ["Mg", 0.9703, 0.9732, 0.7461], ["O", 0.5314, 0.0257, 0.4909], ["O", 0.1281, 0.5975, 0.9788], ["Zr", 0.1221, 0.6164, 0.5314], ["Mg", 0.1456, 0.9056, 0.5944], ["Mg", 0.4305, 0.3188, 0.5251], ["O", 0.5248, 0.3857, 0.8166], ["O", 0.2966, 0.2893, 0.4909], ["Mg", 0.1727, 0.4735, 0.9085], ["O", 0.3862, 0.6432, 0.6417], ["O", 0.2934, 0.3454, 0.8822], ["Mg", 0.2535, 0.3834, 0.6872], ["Mg", 0.8516, 0.0516, 0.6153], ["O", 0.6834, 0.1314, 0.6975], ["O", 0.3651, 0.8212, 0.7168], ["O", 0.3724, 0.9265, 0.9655], ["O", 0.7666, 0.1814, 0.5817], ["O", 0.4485, 0.3688, 0.6981], ["Zr", 0.9892, 0.4115, 0.6306], ["Zr", 0.6379, 0.8598, 0.5926], ["Zr", 0.4906, 0.0762, 0.7941], ["O", 0.4648, 0.0933, 0.6594], ["O", 0.9258, 0.6164, 0.6522], ["O", 0.0544, 0.0891, 0.8778], ["O", 0.1096, 0.4925, 0.6696], ["Mg", 0.7343, 0.9909, 0.8334], ["O", 0.2243, 0.1504, 0.9684], ["O", 0.5898, 0.2711, 0.5397], ["O", 0.9734, 0.7347, 0.9474], ["Mg", 0.3851, 0.7649, 0.5938], ["O", 0.5436, 0.8122, 0.9366], ["Mg", 0.5494, 0.6027, 0.5341], ["Mg", 0.0251, 0.7521, 0.6806], ["Mg", 0.8751, 0.625, 0.5921], ["O", 0.7003, 0.1156, 0.9483], ["Zr", 0.7123, 0.3141, 0.8185], ["Zr", 0.386, 0.072, 0.6024], ["Zr", 0.1775, 0.5839, 0.7703], ["Mg", 0.7087, 0.744, 0.9385], ["O", 0.6456, 0.1517, 0.8043], ["O", 0.9323, 0.1141, 0.6683], ["O", 0.3507, 0.2249, 0.5762], ["O", 0.6375, 0.7728, 0.7934], ["O", 0.5499, 0.9742, 0.8488], ["O", 0.8917, 0.3265, 0.8149], ["Mg", 0.7485, 0.6696, 0.6662], ["O", 0.3134, 0.9187, 0.5714], ["Zr", 0.6843, 0.4804, 0.9222]]}, "definitions": "The barrier for holes is the channel's valence edge less the insulator's, and that for electrons is the insulator's conduction edge less the channel's. By our own rule, the glass's valence edge passes over one filled level for every 20 anions, which in oxides usually puts it 0.2 to 0.7 eV under the highest, and with nitrogen can put it further. Its conduction edge passes over up to as many empty levels that are spread over fewer than ten atoms.", "run_times": ["r²SCAN and HSE06 on the channel's crystal in our DFT code (8 atoms): 44 s on 16 vCPUs (Intel Xeon).", "melt, quench and vibrations of the glass with PET-MAD, 6 runs (110 atoms): 1,913 to 2,056 s each on 4 vCPUs (AMD EPYC).", "r²SCAN relaxation of the glass in our DFT code, 6 runs (110 atoms): 125 to 583 s each on 16 vCPUs (AMD EPYC).", "levels of the glass in our DFT code, once with HSE06 and twice with dielectric-dependent PBE0, 6 runs (110 atoms): 225 to 669 s each on 16 vCPUs (AMD EPYC).", "melt and quench of the insulator on the channel with PET-MAD, 10 runs (239 atoms): 632 to 1,253 s each on 16 vCPUs (AMD EPYC, Intel Xeon).", "r²SCAN relaxation of the stack in our DFT code, 10 runs (239 atoms): 244 to 863 s each on 16 vCPUs (AMD EPYC, Intel Xeon)."]}